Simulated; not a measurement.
{"property": "adsorption energy", "adsorbate": "B2H6", "adsorbate_name": "diborane", "adsorbate_formula": "H6B2", "surface": "a free monolayer of WS₂", "series": ["Adsorption of B2H6 on layered materials, changing the material"], "definition": "The energy of the slab with one adsorbate, less those of the relaxed clean slab and the free adsorbate, so that a negative one means binding. It has no zero-point, thermal or spin–orbit term.", "method": "Plane-wave PAW DFT, with a dipole correction and Gaussian smearing of 0.01 eV, extrapolated to none. r²SCAN+rVV10 relaxed the slabs at a cutoff of 570 eV with a shifted 2×2 mesh. rev-vdW-DF2, RPBE-D3, HSE06-D3 and ωB97M-V are self-consistent single points on those structures, at 510 eV (570 for ωB97M-V). D3 is the dftd3 library's, with zero damping for RPBE and Becke–Johnson damping for HSE06. The free adsorbate is in a box, at Γ. The DFT code's cutoffs are the middle of a smooth edge, and its single points have its search for lower electronic states. The slab's runs have no spin, and that with the adsorbate was tested for a magnetic state.", "slab": "The sheet has the bulk crystal's lattice, and one atom is held so that it can't drift. Its cell has 32 S and 16 W, and one adsorbate on one side, which is 0.72 per nm².", "search": "The learned potential PET-MAD with D3 proposed poses from 80 starts and 48 further moves. DFT took a few steps in 10 trials, and went on to relax 4. The search was for the whole molecule, and didn't look for its reactions, whose products may lie much lower. Starts were put in contact, so a barrier may lie between the gas and a structure here.", "known_errors": "Against 9 measured energies of hydrocarbons, N₂ and CO on graphite or graphene, r²SCAN+rVV10 passed our check. It missed them by 0.01 eV on average (3% of their mean), and changes between like cases by 0.02 eV (7%). The other methods' errors in the energies were 6% in rev-vdW-DF2 and 6% in RPBE-D3. None of those adsorbates had B, so this case counts as unchecked. In 76 adsorptions of molecules on silicon and, less often, its oxide and nitride, mostly weak ones, the mean differences from our values corrected to CCSD(T) were 8% (0.05 eV) for r²SCAN+rVV10, 10% for rev-vdW-DF2, 12% for ωB97M-V, 15% for RPBE-D3 and 17% for HSE06-D3. In 70 random cases, two searches that were at least as thorough as this one differed by over 0.05 eV in five (by up to 1.2 eV, or about 50%), and in a sixth only one of them found a minimum with the molecule whole. So a lower structure is missed in a few per cent or more. In 25 cases, 1.3 to 2 times the area moved the energy by 0.02 eV on average (1%), and 0.19 at most. In 27 cases on nine crystalline faces, a slab half as thick again moved it by 0.01 eV on average (1%) and 0.08 at most, but on rutile TiO₂(110) the thickness moved it by up to 0.3 eV (12%).", "adsorption_energy_eV": {"r²SCAN+rVV10": -0.21, "rev-vdW-DF2": -0.22, "RPBE-D3": -0.27, "HSE06-D3": -0.33, "ωB97M-V": -0.27}, "agreement": "The 5 functionals agree on the sign. They span 0.12 eV, or 57% of r²SCAN+rVV10's value.", "in_r²SCAN+rVV10": {"geometry": {"about": "A bond here is a distance within 0.4 Å of the sum of two covalent radii, or 0.3 Å with H.", "binding": "No atom of it is within bonding distance of the surface, and it has no ordinary hydrogen bond.", "pair_that_comes_nearest_to_a_bond_ang": {"adsorbate H to surface S": 2.95}, "height_of_its_lowest_B_over_the_outermost_S_ang": 3.34, "its_most_changed_bonds_free_and_adsorbed_ang": {"B–H": [[1.313, 1.316], [1.313, 1.316], [1.188, 1.19], [1.188, 1.189]]}, "largest_move_in_the_slab_but_for_H_ang": {"S": 0.01}, "shortest_distance_to_its_periodic_images_ang": 9.68}, "parts_of_the_energy_eV": {"straining_the_slab": 0.0, "straining_the_adsorbate": 0.0, "joining_the_two_in_those_shapes": -0.21}, "rVV10's_term_within_the_whole_eV": -0.16, "bader_charges_e": {"net_on_the_adsorbate's_atoms": -0.01}, "dipole_of_the_free_adsorbate_debye": 0.0, "shift_of_the_vacuum_level_on_adsorption_eV": -0.01, "structure": {"about": "In Å, from the slab's nearest atom, with z along the outward normal.", "cell_ang": [[12.682, 0.0, 0.0], [-6.341, 10.983, 0.0], [0.0, 0.0, 24.0]], "adsorbate": ["B 2.46 0.88 3.35", "H 3.04 1.86 3.00", "H 1.58 1.19 4.28", "H 3.04 -0.10 3.69", "B 0.71 0.88 3.34", "H 0.12 -0.10 3.68", "H 1.59 0.55 2.43", "H 0.14 1.86 2.99"], "nearest_atoms_of_the_slab": ["S 0.00 0.00 0.00", "S 3.18 0.00 0.00", "S 1.59 2.75 0.00", "S -1.58 2.75 0.00", "S 4.76 2.75 0.00", "W 1.59 0.92 -1.56", "S 1.59 -2.74 0.00", "S 0.00 5.49 0.00", "S 3.17 5.49 0.00", "S -3.17 0.00 0.00"]}}, "orbital_levels_from_the_vacuum_eV": {"about": "A thin slab's edges differ from a thick crystal's, and may be those of either face. An empty level within 1.2 eV of the vacuum is left out.", "r²SCAN+rVV10": {"clean_slab_over_the_whole_zone": {"highest_filled": -5.95, "lowest_empty": -3.98}, "free_adsorbate": {"highest_filled": -8.14, "lowest_empty": -1.6}, "clean_slab_on_the_mesh": {"highest_filled": -6.01, "lowest_empty": -3.9}, "with_the_adsorbate_on_the_mesh": {"highest_filled": -5.99, "lowest_empty": -3.89, "shares_of_those_on_the_adsorbate": [0.01, 0.0]}}, "HSE06": {"clean_slab_over_the_whole_zone": {"highest_filled": -6.12, "lowest_empty": -3.79}, "free_adsorbate": {"highest_filled": -8.85, "lowest_empty": -1.37}, "clean_slab_on_the_mesh": {"highest_filled": -6.19, "lowest_empty": -3.69}, "with_the_adsorbate_on_the_mesh": {"highest_filled": -6.19, "lowest_empty": -3.69, "shares_of_those_on_the_adsorbate": [0.0, 0.0]}}}, "runs_below": "They are those on the slab with its adsorbate, and any that ran out of memory. The references' had like inputs, and are left out with their warnings. The first steps were stopped after six on purpose, which the DFT code can call a failure.", "run_times": ["search for poses with the learned potential PET-MAD-S 1.6.0 and D3 (56 atoms): 415 s on 16 vCPUs (Intel Xeon).", "r²SCAN+rVV10 first steps from several poses in the DFT code, 3 runs (56 atoms): 407 to 765 s each on 8 vCPUs (AMD EPYC, Intel Xeon).", "r²SCAN+rVV10 relaxation, 4 runs (56 atoms): 68 to 98 s each on 8 vCPUs (Intel Xeon).", "r²SCAN+rVV10 single point, 2 runs (56 atoms): 223 to 323 s each on 8 vCPUs (AMD EPYC, Intel Xeon).", "rev-vdW-DF2 and RPBE single points (56 atoms): 261 s on 8 vCPUs (Intel Xeon).", "HSE06 single point (56 atoms): 750 s on 8 vCPUs (Intel Xeon).", "run in the DFT code that needed more memory: 1,875 s on 8 vCPUs (AMD EPYC).", "ωB97M-V single point (56 atoms): 1,960 s on 16 vCPUs (AMD EPYC)."]}